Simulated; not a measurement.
{"fragment": "SiH3SiHSiH3", "formula": "Si3H7", "covered_by": "(Cp)*, 3 in the cell, or 1.9 a nm²", "abbreviations": {"Cp": "cyclopentadienyl, C5H5"}, "face": "CoSi(100)", "about": "Part of a network of reactions for the thermal atomic layer deposition of CoSi on itself. The slab was cut from the crystal at rev-vdW-DF2's lattice (a = 4.419 Å), and is 7.5 Å thick, with its lowest 50% of atoms held and Co and Si outermost. In rev-vdW-DF2 it had the lowest surface energy, by only 1 to 3%, of 29 endings of 6 low-index faces that aren't polar, each in its smallest cell, at chemical potentials midway between those of the film's equilibria with its two neighbouring solids. In rev-vdW-DF2's tests of this slab with Cl, CO and an adatom, a finer k-mesh than the energies' moved an energy of adsorption by up to 0.008 eV (0.5%), a wider cell (where the site was the same) by 0.005 eV (0.3%), and more held layers by 0.01 eV (0.7%), where the percentages are of those energies' mean size. The clean slab has no moment in rev-vdW-DF2, but r²SCAN+rVV10 has a magnetic state that is 20 meV an atom lower, which isn't used.", "method": "Plane-wave PAW DFT in our DFT code. rev-vdW-DF2 made the structures and vibrations, from starts that learned potentials proposed, and r²SCAN+rVV10, optB88-vdW and RPBE are single points on those structures. optB88-vdW is close kin to rev-vdW-DF2, so their agreement shows little. RPBE has no dispersion, so it binds large fragments too weakly, to the slab and to each other. A star marks what is adsorbed. Energies are electronic, with no zero-point energy unless they say so. PET-MAD ran with D3 dispersion. The slab is Co64Si64, with its lowest 64 atoms held, in a cell of 1.56 nm² by 25 Å, with a dipole correction. Its k-mesh is 2×2 shifted for structures and 2×2 shifted for energies, which are extrapolated from a Gaussian smearing of 0.2 eV. Each energy had a search for lower electronic states. rev-vdW-DF2's also tested for a magnet, and the other methods have spin only where it found one. In a bond or a structure the slab's atoms are marked (s) and the layer's (l), and z is from the slab's highest atom under the layer alone. Atoms count as bonded within 1.22 times the sum of their covalent radii plus 0.1 Å, and hollows of different stacking aren't told apart. Wavenumbers are with the slab held still, so by the reduced mass the stretch of a bond to one of its atoms is too low, by up to about half where that atom is much the lighter. The layer is held still too, so the stretch of a heavy atom's bond to one of its light atoms can be several times too low. The layer's copies are spectators, and whatever the equation names is added to them. Every structure has that same count, which stay whole on the slab but are arranged anew, and its energy is taken against the layer alone, as its own search arranged it, which needn't be the lowest way. What is added can squeeze the spectators into the rest of a small cell, which can cost more than on a wide face at this coverage. Only a metal atom that is added, bare or in a complex, may bond to spectators, and not if one of its ligands is their like. Any other bond to one counts as another species, and so as another step. Whether such a layer would form, or last at a process's temperature, isn't tested here.", "the_layer_alone_in_rev-vdW-DF2": {"copies_by_their_bonds": {"C to 1 Co (×2); C to 1 Si": 3}}, "known_errors": ["Against 9 binding energies of H, O and small molecules on Ru, Rh and Ir, derived from measurements, the mean absolute error was 0.33 eV (29% of the mean size) in rev-vdW-DF2, 0.49 (43%) in r²SCAN+rVV10, 0.33 (29%) in optB88-vdW and 0.29 (25%) in RPBE. In rev-vdW-DF2, all of them were too strong. RPBE's error is mostly that of NH₃ and two alkanes, which it binds too weakly or not at all. In rev-vdW-DF2, 7 differences between them of over 0.2 eV (0.61 on average) were 25% off, and 100% had the right sign. So rev-vdW-DF2 missed our pass mark (0.2 eV and 25%, with differences under 50% off and 85% right in sign). Trends between faces are barely tested. No measured case had a halogen, a precursor or a large ligand, or was on Mo or a compound.", "That check is of clean faces. Among spectators only two values were checked, water's binding among O on Ru and CO's barrier to burning among O on Rh (with 0.44 of a layer, against the measured 0.5), and the mean absolute error was 0.18 eV (20% of the mean size) in rev-vdW-DF2, 0.33 (37%) in r²SCAN+rVV10, 0.18 (21%) in optB88-vdW and 0.27 (30%) in RPBE. These are too few for a pass.", "A lower arrangement may exist. A fragment that is no step's reactant has seldom had such a start.", "Of 161 random states and tops on covered faces, a search twice as long from another seed found one lower by over 0.1 eV for 29 (18%), by 1.12 eV at most, and only a higher one for 25. It found one for 1 of the 2 that had none.", "In 14 random cases with no spin in the narrower cells, VASP's r²SCAN+rVV10 gave the saddles' heights over their two ends within 0.008 eV of this program's on average (1.0% of their mean size), and 0.04 eV at worst."], "search": "The learned potential PET-MAD relaxed 72 starts, and then 48 changes to the lowest. Some were set aside, as it bonded to a spectator (9 starts); it broke up (3 starts). Another learned potential relaxed the lowest again. DFT relaxed 4 of the proposed structures.", "reaction": "3 SiH4(g) → SiH3SiHSiH3* + 2.5 H2(g)", "its_energy_eV": {"covered": {"rev-vdW-DF2": -3.19, "r²SCAN+rVV10": -3.63, "optB88-vdW": -2.8, "RPBE": -1.56, "range": "2.07 eV, 74% of their mean size (0.83 eV without RPBE)", "signs": "agree"}, "clean": {"rev-vdW-DF2": -3.5, "r²SCAN+rVV10": -3.95, "optB88-vdW": -3.07, "RPBE": -2.16}}, "rise_from_the_clean_face_eV": {"rev-vdW-DF2": 0.31, "r²SCAN+rVV10": 0.32, "optB88-vdW": 0.27, "RPBE": 0.6, "range": "0.33 eV, 88% of their mean size (0.05 eV without RPBE)", "signs": "agree"}, "in_rev-vdW-DF2": {"bonded": "Si to 1 Co and 1 Si; H to 1 Co (×3); Si to 2 Co and 3 Si; Si to 1 Co", "bonded_on_the_clean_face": "Si to 1 Co and 1 Si; H to 1 Co (×3); Si to 2 Co and 3 Si; Si to 1 Co", "bonds_to_the_slab_Å": {"Si1–Co(s)": [2.31], "Si1–Si(s)": [2.65], "H2–Co(s)": [1.54], "Si5–Co(s)": [2.29, 2.38], "Si5–Si(s)": [2.74, 2.83, 2.85], "H6–Co(s)": [1.57], "Si7–Co(s)": [2.32], "H9–Co(s)": [1.54]}, "own_bonds_Å": {"Si1–H2": 1.79, "Si1–H3": 1.51, "Si1–H4": 1.5, "Si1–Si5": 2.42, "Si5–H6": 1.82, "Si5–Si7": 2.36, "Si7–H8": 1.5, "Si7–H9": 1.82, "Si7–H10": 1.51}, "bader_charge_e": -0.05, "bader_charges_e": {"Si1": 1.62, "Si5": 0.32, "Si7": 1.61}, "work_function_eV": {"the_layer_alone": 4.33, "with_it": 4.48}, "wavenumbers_cm-1": "101 150 158 195 208 237 255 361 400 404 425 444 456 502 629 645 667 668 687 743 879 896 922 1631 1761 1780 2064 2071 2084 2108", "to_the_nearest_spectators_Å": ["H10–H(l) 2.45", "Si1–H(l) 2.94", "Si1–H(l) 3.41"], "structure_Å": "Si1 0.00 0.00 1.96; H2 0.50 1.61 1.37; H3 1.25 -0.30 2.75; H4 -0.97 0.49 3.00; Si5 -1.03 -2.08 1.28; H6 -2.81 -1.77 1.52; Si7 -0.17 -4.13 2.09; H8 -1.07 -4.80 3.09; H9 0.34 -5.71 1.35; H10 1.12 -3.83 2.82; Si(s) 1.17 -1.00 -0.19; Co(s) 0.18 1.12 -0.05; Co(s) -0.47 -2.55 -0.99; Si(s) -1.53 -0.23 -0.80; Si(s) -2.09 -4.13 -0.21; Co(s) -2.89 -1.95 -0.04; Co(s) 0.07 -5.06 -0.03; H(l) 3.39 -4.65 2.39; H(l) -0.31 2.73 3.01; H(l) 3.12 1.37 2.17"}, "notes": ["Some of the clean face's values are from a cell of another width."], "run_times": ["a search for a fragment's layers with the learned potential PET-MAD (228 atoms): 5,561 s on 16 vCPUs (AMD EPYC).", "anneals by molecular dynamics, and relaxations with a learned potential, and not DFT (158 atoms): 165 s on one shared H100.", "relaxations with a learned potential, and not DFT, 2 runs (158 to 168 atoms): 2 s each on one shared H100.", "rev-vdW-DF2 relaxation of a slab in our DFT code, 8 runs (158 to 168 atoms): 186 to 917 s each on 16 vCPUs (AMD EPYC, Intel Xeon).", "rev-vdW-DF2 single point on a slab in our DFT code, with a search for lower electronic states, 3 runs (158 to 168 atoms): 77 to 3,069 s each on 16 vCPUs (AMD EPYC, Intel Xeon).", "a search for a fragment's poses with the learned potential PET-MAD (138 atoms): 838 s on 16 vCPUs (AMD EPYC).", "a search for a fragment's poses among spectators with the learned potential PET-MAD (168 atoms): 914 s on 16 vCPUs (Intel Xeon).", "r²SCAN+rVV10 single point on a slab in our DFT code, with a search for lower electronic states, 2 runs (158 to 168 atoms): 296 to 334 s each on 16 vCPUs (AMD EPYC, Intel Xeon).", "optB88-vdW single point on a slab in our DFT code, with a search for lower electronic states, 2 runs (158 to 168 atoms): 58 to 69 s each on 16 vCPUs (AMD EPYC).", "RPBE single point on a slab in our DFT code, with a search for lower electronic states, 2 runs (158 to 168 atoms): 36 to 49 s each on 16 vCPUs (AMD EPYC).", "rev-vdW-DF2 force constants of an adsorbate by finite differences in our DFT code, 2 runs (168 atoms): 678 to 699 s each on 16 vCPUs (AMD EPYC)."]}